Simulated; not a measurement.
{"formula": "Na14Mg2Te9", "space_group": "P-3", "property": "point defect", "of": {"defect": "interstitial H"}, "method": {"name": "r²SCAN+rVV10 supercell at one k-point, searched from several starting structures in PBEsol, corrected for its size, and set against HSE06's band edges", "program": "VASP 6.6.1, with our DFT code for the band edges and the permittivity, and pydefect 0.10.1 for the correction", "known_error": "Hydrogen's levels were 0.07 eV from measured ones on average in eight semiconductors, though in wide gaps it came out deep where a shallow state is also seen; formation energies were 0.5 eV off for Schottky and Frenkel pairs, nearly all in halides, and a like calculation of neutral oxygen vacancies was 0.8 eV off."}, "notes": ["Charges from +1 to −1 were calculated, in a supercell of 75 atoms whose images lie 15.1 Å apart. There, at one mean-value k-point, away from Γ, VASP relaxed eleven defect structures with PBEsol, and then, with r²SCAN+rVV10, the best at each charge that the defect held. A relaxation stops, often at its first step in the second functional, once it is predicted to gain under 4 meV more in the first or 8 meV in the second, and that gain is counted. One that runs out of steps may have up to 50 meV left. The size correction (after Kumagai and Oba) uses a static permittivity of 6.5 to 6.7 by axis.", "H₂ is taken as no richer than at 1000 K and 1 bar, and all else is at 0 K.", "Only its likeliest places were calculated, so a lower one may have been missed. Only the nearest neighbours are listed, so longer bonds may be left out. HSE06 often makes so wide a gap too narrow, by a few tenths of an eV or, in the widest, by over 2 eV, so levels may lie further from one edge or both than is given, and one just inside the true gap may be missed. The edges' error also passes into the formation energies of charged states, and of those with a shallow or localised carrier.", "The remaining notes are on the crystal's structure and ground state.", "The gap in r²SCAN+rVV10 is typically 20 to 30% too narrow, by our tests.", "With spin–orbit coupling a gap in r²SCAN+rVV10 is usually too narrow, so it needn't be nearer the real one than the gap without."], "caution": "The crystal's structure or ground state is in some doubt; see the notes after the results.", "values": {"host_band_gap_eV": 3.03, "stable_charges": [1, -1], "transition_levels": [{"charges": "+1/-1", "above_valence_band_eV": 1.68, "below_conduction_band_eV": 1.35}], "formation_energy_with_fermi_level_at_valence_band_top_eV": {"+1": 0.47, "0": 2.4, "-1": 3.83}, "formation_energy_with_fermi_level_in_mid_gap_eV": 1.99, "growth_for_these_energies": {"favours_the_defect": "most", "chemical_potentials_from_elements_at_0_K_eV": {"H": -0.71}, "in_equilibrium_with": ["H₂ gas at 1000 K and 1 bar"]}, "capture_of_a_carrier": {"charge_before": 0, "captures": "electron", "zero_phonon_line_eV": 1.6, "relaxation_energy_eV": 1.59, "mean_phonon_energy_meV": null, "huang_rhys_factor": null, "classical_barrier_to_nonradiative_capture_eV": null, "emission_peak_if_radiative_eV": null, "emission_width_at_300_K_eV": null}}, "structure": {"cell": {"a": 8.786, "c": 12.303}, "sites": [["Na", "2c", 0, 0, 0.251], ["Na", "6g", 0.0241, 0.3498, 0.0891], ["Na", "6g", 0.0538, 0.682, 0.4078], ["Mg", "2d", "1/3", "2/3", 0.7422], ["Te", "1a", 0, 0, 0], ["Te", "2d", "1/3", "2/3", 0.9715], ["Te", "6g", 0.0465, 0.6938, 0.6629]], "relaxed_in": "r²SCAN+rVV10", "starting_structure": "a calculated one from the Alexandria database"}, "ground_state": {"method": "r²SCAN+rVV10", "program": "our DFT code", "energy_above_hull_meV_per_atom": 7, "magnetic_order": "none"}, "notes_on_the_results": {"notes": ["Aligned by the mean electrostatic potential, HSE06's valence-band top lies 0.27 eV below r²SCAN+rVV10's, and its conduction-band bottom 0.04 eV above r²SCAN+rVV10's, whose gap is 2.72 eV with the supercell's settings. These values leave out spin–orbit coupling, which narrows the ground state's gap by 0.23 eV. Unless it is said below, a deep level stays put while those edges move, so its depth changes by that edge's shift.", "The level (+1/−1) takes more than one electron at once (negative U), and there the charge 0 lies 0.25 eV higher.", "At a charge of +1, it has 1 Te at 1.68 Å. At a charge of −1, it has 3 Na at 2.18 Å.", "At a charge of 0 the defect can capture an electron from the conduction-band bottom, which frees 1.60 eV. The atoms then rearrange, by 8.9 amu^½ Å in mass-weighted distance, and give 1.59 eV to phonons, so the emission peaks at 0.01 eV. Of that relaxation, 0.15 eV is the correction for the cell's size, mostly for the ions' polarisation beyond it. The motion and its forces are only those within the cell. An atom moves by 1.5 Å or more, so that distance is too long if a like site lies nearer. By the forces that set off that motion, the phonons' mean energy is 57 meV, and so the Huang–Rhys factor is 28. That makes the band 0.71 eV wide at half its height in the cold, and 0.79 eV at 300 K. The two states' parabolas cross 0.00 eV up, which is the classical barrier to capture without light. Any error in HSE06's gap passes into these energies. This capture is at the level (0/−1), 1.43 eV above the valence-band top and 1.60 eV below the conduction-band bottom. That isn't among the levels above, since the state at a charge of 0 misses being stable by 0.25 eV where it comes nearest. In that state, with one unpaired electron and 89% of the atoms' spin on one H and one Te, it has 1 Te at 2.37 Å and 4 Na at 2.39 to 2.68 Å. One pair of parabolas doesn't describe so long a move, so the phonons' energy, the Huang–Rhys factor and the barrier can't be trusted. By these energies so much of what the capture frees goes to phonons that it would hardly give light, so its peak and width are only for information. In our tests in GaN, this method's emission peaks were 0.15 to 0.9 eV too low.", "The remaining notes are on the crystal's structure and ground state.", "The ground state's band edges weren't searched for again with spin–orbit coupling, so its gap with that may be too wide."]}, "run_times": {"this_property": ["Our DFT code, r²SCAN single point (25 atoms, 18 k-points): 22 s on 4 vCPUs (Intel Xeon).", "Our DFT code, r²SCAN single point (25 atoms, 48 k-points): 14 s on 16 vCPUs (Intel Xeon).", "Our DFT code, r²SCAN single point with band energies, 3 runs (25 atoms): from 15 s (24 k-points, bands at 4 k-points) to 28 s (18 k-points, bands at 37 k-points) on 16 vCPUs (Intel Xeon), summing to 67 s.", "Our DFT code, HSE06 single point with band energies (25 atoms, 18 k-points, bands at 2 k-points): 3.5 min on 32 vCPUs (Intel Xeon).", "Our DFT code, r²SCAN DFPT Γ-point phonons, permittivity and Born charges with their ground state (25 atoms, 18 k-points, further k-points of its own for the field's response): 3.1 min on 16 vCPUs (Intel Xeon).", "pydefect, finite-size charge corrections, 13 runs: 2 to 3 s each on 4 vCPUs (AMD EPYC), summing to 32 s.", "Its runs, timed or not, include those on the perfect crystal, and any on an element, but not those behind its hull of competing phases."]}}